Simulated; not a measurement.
{"formula": "MnRh2O4", "space_group": "Fd-3m", "property": "magnetic ordering temperature, exchange couplings and magnons", "method": {"name": "r²SCAN+U (U = 1.7 eV on Mn) fit to collinear orders' energies, with a classical Monte Carlo", "program": "The DFT code and UppASD 6.0.2", "known_error": "On oxides and fluorides with a U it was mostly too low, and came within a quarter of the measured ordering temperature for 7 of 9 in our first test but only 1 of 11 in a second, where it gave 0.1 to 2 times the measured one, and it was far too high for a ferromagnetic iodide."}, "notes": ["The couplings are from the energies of collinear orders, with the relaxed crystal held. 9 runs were made, in cells of up to 28 atoms. The k-meshes have 32 to 64 points.", "The magnons are from linear spin-wave theory without anisotropy.", "The Curie–Weiss temperature is much rougher than an ordering temperature, and can have the wrong sign where couplings compete.", "A coupling's neighbours are the number of such pairs that an atom of its first site has, on average.", "With the same couplings, quantum spins S would have mean-field and Curie–Weiss temperatures (S + 1)/S times as large as these classical ones.", "With a U the couplings and magnons may still be too strong. Classical spins order too low, which can hide that in the temperature.", "The remaining notes are on the crystal's structure and ground state.", "In our tests on oxides, the gap in r²SCAN with a U missed measured ones by 0.5 eV on average, and was about as often too wide as too narrow.", "r²SCAN+U can choose the wrong magnetic order, or give one to a crystal that really has none."], "caution": "Some of these results are doubtful; see the notes after them.", "structure": {"origin_choice": 2, "cell": {"a": 8.634}, "sites": [["Mn", "8a", 0.125, 0.125, 0.125], ["Rh", "16d", 0.5, 0.5, 0.5], ["O", "32e", 0.2627, 0.2627, 0.2627]], "relaxed_in": "r²SCAN+U (U = 1.7 eV on Mn)", "starting_structure": "a calculated one from the Materials Project"}, "values": {"neel_temperature_K": 36, "mean_field_temperature_K": 46, "curie_weiss_temperature_K": -32, "model_keeps_the_order": true, "magnon_bandwidth_meV": 4.9, "fastest_magnon_speed_km_per_s": 1.9, "mean_spins_with_what_they_induce_μB": {"Mn": 5.0}, "chief_couplings": [{"pair": "Mn–Mn", "distance_Å": 3.74, "neighbours": 4, "spins": "opposed", "J_meV": -1.91}, {"pair": "Mn–Mn", "distance_Å": 6.11, "neighbours": 12, "spins": "parallel", "J_meV": 0.14}, {"pair": "Mn–Mn", "distance_Å": 7.16, "neighbours": 12, "spins": "opposed", "J_meV": -0.2}]}, "measured": ["Measured: Curie-Weiss temperature -25 K (spinel).", "Measured: Néel temperature 15 K."], "ground_state": {"method": "r²SCAN+U", "program": "dft", "energy_above_hull_meV_per_atom": 0, "magnetic_order": "antiferromagnetic"}, "notes_on_the_results": {"notes": ["They are fitted to E = −Σ J e·e over pairs of unit vectors, so a positive J favours parallel spins. There are 3 couplings, out to 7.2 Å, which take in those of longer bonds. The fit misses the energies by 0.40 meV per spin, where those energies span 10 meV per spin. So large a misfit could hide weak couplings that matter, so the results are rough.", "All of one atom's couplings add up to: Mn +11.8 meV. In such a sum each counts as positive where it favours this order. In the model, parallel spins lie 10 meV per spin above this order, with the structure held.", "In the model this order is stable against every small turn, so no spiral, canting or other order lies lower."]}, "run_times": {"this_property": ["r²SCAN+U single point, 9 runs (spin-polarised): from 11 s (14 atoms, 4×4×4 k-mesh) to 49 s (28 atoms, 36 k-points) on 4 vCPUs (AMD EPYC), summing to 4.3 min.", "UppASD, classical Heisenberg Monte Carlo temperature scan with the model's ground state and spin waves (2 spins and 28 couplings per cell, supercells of some thousands of spins): 22 s on 16 vCPUs (AMD EPYC).", "Together these used 23 vCPU-minutes."]}}